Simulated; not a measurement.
{"formula": "ZrPdGa2", "space_group": "P4/mmm", "property": "relaxed structure and formation energy", "method": {"name": "r²SCAN", "program": "dft", "known_error": "On alloys and other crystals with few anions or none in our tests, it missed measured formation enthalpies by 0.05 eV per atom and volumes by 1.5% on average. Its competing phases and elements may have used any of our builds. Put on one zero, their energies agreed within 0.13 meV per atom in nine of ten, but about one magnetic run in fifty ended in another state."}, "notes": ["A learned potential took the relaxation's first steps, and DFT finished it. No distortion of lower symmetry was looked for, except any that an order of spins or orbitals brings, so the crystal may be unstable against one.", "The hull is built from a list of measured and predicted phases of these elements, in the same method. Most of those were relaxed by a learned potential and then loosely by DFT, which in a few left the potential's cell as it was.", "In our tests the cohesive energies of 22 transition metals missed by 0.4 eV per atom on average, and a compound carries its elements' errors in proportion.", "The states at the Fermi level are averaged over about 0.1 eV.", "The formation energy is relative to ω-Zr (lower in r²SCAN than its usual form), fcc Pd (ferromagnetic in r²SCAN, unlike the real metal; the moments lower that metal by about 10 meV per Pd atom) and α-Ga."], "structure": {"cell": {"a": 4.075, "c": 4.03}, "sites": [["Zr", "1a", 0, 0, 0], ["Pd", "1c", 0.5, 0.5, 0], ["Ga", "2e", 0, 0.5, 0.5]], "relaxed_in": "r²SCAN", "before_relaxation": {"source": "a calculated one from the Alexandria database", "space_group": "P4/mmm", "cell": {"a": 4.122, "c": 4.036}, "sites": [["Zr", "1a", 0, 0, 0], ["Pd", "1c", 0.5, 0.5, 0], ["Ga", "2e", 0, 0.5, 0.5]]}}, "values": {"formation_energy_eV_per_atom": -0.631, "energy_above_hull_meV_per_atom": 99, "cohesive_energy_eV_per_atom": 4.5, "band_gap_eV": 0.0, "states_at_fermi_level_per_eV_per_atom": 0.46, "unenhanced_sommerfeld_coefficient_mJ_per_K2_per_mol_of_atoms": 1.08, "density_g_per_cm3": 8.36, "volume_Å3_per_atom": 16.73, "magnetic_order": "none", "dimensions_of_bonding": 3, "is_polar": false, "nearest_neighbours_Å": {"Pd–Ga": 2.87, "Zr–Ga": 2.87}, "neighbours": {"Zr": "8 Ga at 2.87 Å and 4 Pd at 2.88 Å [cuboctahedron]", "Pd": "8 Ga at 2.87 Å and 4 Zr at 2.88 Å [cuboctahedron]", "Ga": "4 Zr at 2.87 Å, 4 Pd at 2.87 Å and 4 Ga at 2.88 Å [cuboctahedron]"}, "lowest_mixture_of_other_formulas": [{"formula": "Zr3Ga5", "space_group": "Cmcm", "share_of_atoms": 0.4, "formation_energy_eV_per_atom": -0.673, "structure_is_from": "the Materials Project"}, {"formula": "PdGa", "space_group": "P2_13", "share_of_atoms": 0.3, "formation_energy_eV_per_atom": -0.656, "structure_is_from": "the Materials Project"}, {"formula": "ZrPdGa", "space_group": "P2_1/m", "share_of_atoms": 0.3, "formation_energy_eV_per_atom": -0.814, "structure_is_by_analogy": true}], "energy_above_that_mixture_meV_per_atom": 79}, "notes_on_the_results": {"notes": ["The crystal lies 99 meV per atom above another structure of this formula, one from Alexandria in space group Pnma. That structure has a formation energy of −0.730 eV per atom and 16.7 Å³ per atom, and is listed with 16 atoms in its primitive cell. On its own mesh of k-points, that structure's gap is zero in r²SCAN.", "No lower state came from starting with parallel or opposed spins."]}, "run_times": {"relaxation_and_ground_state": ["The learned potential PET-MAD, first guess at the structure, which DFT may not use (4 atoms): 12 s on 4 vCPUs (AMD EPYC).", "r²SCAN single point, 9 runs: from 5 s (4 atoms, 128 k-points, spin-polarised) to 18 s (8 atoms, 216 k-points, spin-polarised, light settings) on 4 vCPUs (Intel Xeon), summing to 1.8 min.", "r²SCAN relaxation (4 atoms, 588 k-points, 6 steps): 15 s on 4 vCPUs (Intel Xeon).", "r²SCAN relaxation (4 atoms, 3,168 k-points, 5 steps): 16 s on 16 vCPUs (Intel Xeon).", "r²SCAN single point with band energies (4 atoms, 640 k-points, bands at 298 k-points): 14 s on 4 vCPUs (Intel Xeon).", "Together these used 14 vCPU-minutes."]}}